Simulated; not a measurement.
{"formula": "C12H10CuN4O11", "space_group": "P-1", "property": "relaxed structure and formation energy", "method": {"name": "r²SCAN+rVV10", "program": "dft", "known_error": "On molecular and organic crystals with hydrogen in our tests, none with a Hubbard U, it put 14 formation energies 0.1 eV per atom below their measured enthalpies, and made volumes 5% too small, on average. Its competing phases and elements may have used any of our builds. Put on one zero, their energies agreed within 0.13 meV per atom in nine of ten, but about one magnetic run in fifty ended in another state."}, "notes": ["The hull is built from a list of measured and predicted phases of these elements, in the same method. Most of those were relaxed by a learned potential and then loosely by DFT, which in a few left the potential's cell as it was.", "In our tests the cohesive energies of 22 transition metals missed by 0.4 eV per atom on average, and a compound carries its elements' errors in proportion.", "The formation energy leaves out zero-point energy, which matters with so much hydrogen.", "The cohesive energy is relative to free atoms, and not to free molecules.", "An organic compound can lie far above the hull and still keep, since its bonds change only over high barriers.", "The groups are judged by their atoms' distances, and leave out bonds to metals.", "A label such as C1 counts that element's sites, in the structure's order.", "The formation energy is relative to fcc Cu, graphite, O₂ molecules, N₂ molecules and H₂ molecules.", "Our list of phases has no other structure of this formula, so none was compared.", "r²SCAN binds monovalent Cu in oxides too weakly against divalent Cu and the metal, by about 0.1 eV for each Cu atom in our test against measurement. So it makes Cu₂O unstable against CuO and Cu, though the real one is stable.", "Without a U, the gap in r²SCAN+rVV10 of a compound with moments on an open d shell can be several times too narrow.", "r²SCAN+rVV10 can choose the wrong magnetic order, or give one to a crystal that really has none."], "caution": "Some of these results are doubtful; see the notes after them.", "values": {"formation_energy_eV_per_atom": -0.415, "energy_above_hull_meV_per_atom": 372, "cohesive_energy_eV_per_atom": 4.9, "band_gap_eV": 1.85, "gap_is_direct": true, "least_direct_gap_eV": 1.85, "density_g_per_cm3": 1.94, "volume_Å3_per_atom": 10.14, "magnetic_order": "ferromagnetic", "kind_of_order_is_decided_in_this_method": false, "net_moment_μB_per_formula_unit": 1.0, "covalent_groups_of_non_metals_per_formula_unit": {"C12H8N2O4": 1, "NO3": 2, "H2O": 1}, "dimensions_of_bonding": 0, "is_polar": false, "nearest_neighbours_Å": {"O–H": 0.98, "C–H": 1.08, "C–O": 1.22, "O–N": 1.23, "C–N": 1.33, "C–C": 1.39, "Cu–N": 1.97}, "neighbours": {"Cu": "2 N at 1.97 Å and 4 O (2 at 1.97 to 1.99, 1 at 2.23 and 1 at 2.68 Å) [1 more N at 2.72 Å]", "C1, C6, C8 and C10": "1 H at 1.08 Å and 2 C at 1.39 Å (C–C–C 118 to 119°)", "C2 and C5": "1 N at 1.35 Å and 2 C at 1.39 to 1.46 Å", "C3 and C12": "1 H at 1.08 Å, 1 N at 1.33 to 1.34 Å and 1 C at 1.39 Å (N–C–C 122°)", "C4 and C11": "3 C at 1.39 to 1.49 Å", "C7 and C9": "2 O at 1.22 to 1.31 Å (125 to 126° apart) and 1 C at 1.49 Å", "O1": "1 N at 1.29 Å and 1 Cu at 2.23 Å (N–O–Cu 124°)", "O2, O4 and O7": "1 N at 1.23 to 1.24 Å", "O3": "1 N at 1.29 Å and 1 Cu at 1.97 Å (N–O–Cu 111°)", "O5 and O11": "1 H at 1.01 to 1.02 Å and 1 C at 1.30 to 1.31 Å", "O6 and O10": "1 C at 1.22 to 1.23 Å", "O8": "1 N at 1.24 Å and 1 Cu at 2.68 Å (N–O–Cu 78°)", "O9": "2 H at 0.98 and 0.99 Å (102° apart) and 1 Cu at 1.99 Å", "N1 and N4": "2 C at 1.33 to 1.35 Å (120° apart) and 1 Cu at 1.97 Å", "N2 and N3": "3 O at 1.23 to 1.29 Å", "H1, H3, H4, H5, H7 and H9": "1 C at 1.08 Å", "H2, H8 and H10": "1 O at 0.99 to 1.02 Å, facing 1 O at 1.54 to 1.67 Å (O–H···O 162 to 177°)", "H6": "1 O at 0.98 Å, facing 1 O at 1.86 Å (O–H···O 146°)"}, "shortest_distances_of_other_pairs_Å": {"Cu–C": 2.8}, "lowest_mixture_of_other_formulas": [{"formula": "NH4HCO3", "space_group": "Pccn", "share_of_atoms": 0.395, "formation_energy_eV_per_atom": -0.965, "structure_is_from": "the Materials Project"}, {"formula": "C3H3O3N3", "space_group": "C2/c", "share_of_atoms": 0.263, "formation_energy_eV_per_atom": -0.711, "structure_is_from": "the Materials Project"}, {"formula": "CO2", "space_group": "Pa-3", "share_of_atoms": 0.158, "formation_energy_eV_per_atom": -1.384, "structure_is_from": "the Materials Project"}, {"formula": "C", "share_of_atoms": 0.158}, {"formula": "Cu", "share_of_atoms": 0.026}], "energy_above_that_mixture_meV_per_atom": 372}, "structure": {"cell": {"a": 6.169, "b": 9.657, "c": 13.549, "alpha": 76.59, "beta": 82.87, "gamma": 80.03}, "sites": [["Cu", "2i", 0.2226, 0.3732, 0.2902], ["C", "2i", 0.0281, 0.9078, 0.8392], ["C", "2i", 0.09, 0.1608, 0.2107], ["C", "2i", 0.1371, 0.6206, 0.8375], ["C", "2i", 0.2072, 0.8275, 0.8892], ["C", "2i", 0.2805, 0.0878, 0.2669], ["C", "2i", 0.2632, 0.6819, 0.8889], ["C", "2i", 0.3383, 0.9021, 0.94], ["C", "2i", 0.3703, 0.9448, 0.2718], ["C", "2i", 0.3557, 0.2673, 0.6671], ["C", "2i", 0.3634, 0.0272, 0.6218], ["C", "2i", 0.4491, 0.113, 0.6721], ["C", "2i", 0.4607, 0.8845, 0.6311], ["O", "2i", 0.038, 0.5847, 0.5859], ["O", "2i", 0.0667, 0.8108, 0.5285], ["O", "2i", 0.1045, 0.579, 0.2459], ["O", "2i", 0.1626, 0.7655, 0.1277], ["O", "2i", 0.2291, 0.3215, 0.5925], ["O", "2i", 0.2671, 0.024, 0.9531], ["O", "2i", 0.2701, 0.6491, 0.456], ["O", "2i", 0.3571, 0.5564, 0.1216], ["O", "2i", 0.4446, 0.4278, 0.3631], ["O", "2i", 0.4001, 0.3327, 0.7275], ["O", "2i", 0.4694, 0.1704, 0.0365], ["N", "2i", 0.0348, 0.3021, 0.2109], ["N", "2i", 0.1263, 0.6846, 0.5219], ["N", "2i", 0.2119, 0.636, 0.1622], ["N", "2i", 0.3674, 0.1713, 0.3142], ["H", "2i", 0.0148, 0.9788, 0.1601], ["H", "2i", 0.1614, 0.4248, 0.5926], ["H", "2i", 0.1744, 0.5079, 0.8336], ["H", "2i", 0.2236, 0.0687, 0.5767], ["H", "2i", 0.3031, 0.8776, 0.233], ["H", "2i", 0.3622, 0.4751, 0.416], ["H", "2i", 0.4004, 0.6175, 0.9281], ["H", "2i", 0.3913, 0.1128, 0.0015], ["H", "2i", 0.4003, 0.8124, 0.5943], ["H", "2i", 0.5201, 0.5063, 0.32]], "relaxed_in": "r²SCAN+rVV10", "before_relaxation": {"source": "a measured one from the Crystallography Open Database", "space_group": "P-1", "cell": {"a": 6.44, "b": 9.705, "c": 13.631, "alpha": 76.34, "beta": 84.2, "gamma": 78.89}, "sites": [["Cu", "2i", 0.199, 0.3769, 0.2882], ["C", "2i", 0.0372, 0.9077, 0.8389], ["C", "2i", 0.076, 0.1616, 0.2098], ["C", "2i", 0.1553, 0.6216, 0.8369], ["C", "2i", 0.2164, 0.8281, 0.8878], ["C", "2i", 0.267, 0.0886, 0.2662], ["C", "2i", 0.2757, 0.683, 0.8867], ["C", "2i", 0.344, 0.9025, 0.938], ["C", "2i", 0.3556, 0.9458, 0.2727], ["C", "2i", 0.3704, 0.2675, 0.6654], ["C", "2i", 0.38, 0.0247, 0.625], ["C", "2i", 0.4648, 0.1117, 0.6722], ["C", "2i", 0.4793, 0.8819, 0.635], ["O", "2i", 0.0448, 0.5843, 0.5883], ["O", "2i", 0.067, 0.8107, 0.5365], ["O", "2i", 0.08, 0.5835, 0.2388], ["O", "2i", 0.1597, 0.7646, 0.1231], ["O", "2i", 0.2373, 0.319, 0.5932], ["O", "2i", 0.266, 0.0253, 0.951], ["O", "2i", 0.2675, 0.6519, 0.4645], ["O", "2i", 0.3381, 0.5483, 0.1278], ["O", "2i", 0.4112, 0.43, 0.3618], ["O", "2i", 0.4186, 0.3342, 0.722], ["O", "2i", 0.4705, 0.1666, 0.0383], ["N", "2i", 0.0178, 0.3026, 0.2105], ["N", "2i", 0.1291, 0.6853, 0.5285], ["N", "2i", 0.1956, 0.6345, 0.1605], ["N", "2i", 0.3493, 0.1741, 0.3113], ["H", "2i", 0.0063, 0.993, 0.1611], ["H", "2i", 0.1887, 0.4061, 0.5923], ["H", "2i", 0.1959, 0.5225, 0.8359], ["H", "2i", 0.2578, 0.0617, 0.587], ["H", "2i", 0.2954, 0.8877, 0.2402], ["H", "2i", 0.353, 0.461, 0.4123], ["H", "2i", 0.3974, 0.6272, 0.9197], ["H", "2i", 0.4102, 0.1175, 0.0107], ["H", "2i", 0.4233, 0.8217, 0.6025], ["H", "2i", 0.479, 0.493, 0.328]]}}, "measured": ["Measured at 153 K: a = 6.440 Å, b = 9.705 Å, c = 13.631 Å, α = 76.34°, β = 84.20° and γ = 78.89° (Tynan et al., CrystEngComm, 2005; COD 7203710). The relaxed volume is 5.0% smaller. In the measured cell, the relaxed fractional coordinates put every atom but H within 0.22 Å of its measured place, and every H within 0.32 Å. A measured place of H is often rough, above all where it was found with X-rays, which hardly see H and put it too near the atom that it is bonded to."], "notes_on_the_results": {"notes": ["DFT reaches this structure both by itself and after a learned potential has taken the relaxation's first steps. No distortion of lower symmetry was looked for, except any that an order of spins or orbitals brings, so the crystal may be unstable against one.", "The lowest orders that were compared lie within 1 meV per magnetic atom of each other, so in this method the crystal would order only below about 10 K, if at all, unless other pairs of spins couple more strongly.", "Its volume ends 5% smaller than in the measured structure from which it began. The calculation leaves out thermal and zero-point expansion.", "Through its 4 O, Cu shares an edge with 1 N, and a corner with 1 N. Through its 3 O, N2 shares a corner with 1 Cu. Through its 3 O, N3 shares an edge with 1 Cu. That count leaves out C.", "The strongest bonds, judged by their lengths, form separate CuC₁₂O₁₁N₄H₁₀ groups, and the shortest contact between those is O–H at 1.54 Å. Between atoms other than H it is O–O at 2.56 Å.", "The magnetic order is undecided, since the lowest states are too close to rank with confidence.", "The band gap is direct, at a point near k = (0.4, 0.18, 0.37). Both edges of the gap belong to the minority spin. The valence bands are as high at the zone-boundary point k = (0, 0.5, 0.5), to within 0.01 eV. The conduction bands are as low at the zone-boundary point k = (0.5, 0.5, 0.5), to within 0.01 eV. Here k is in the reciprocal axes of the conventional cell."]}, "run_times": {"relaxation_and_ground_state": ["The learned potential PET-MAD, first guess at the structure, which DFT may not use (76 atoms): 63 s on 4 vCPUs (AMD EPYC).", "r²SCAN+rVV10 single point, 23 runs: from 13 s (76 atoms, 8 k-points, spin-polarised, light settings) to 62 s (152 atoms, 6 k-points, spin-polarised, light settings) on 16 vCPUs (Intel Xeon), summing to 11 min.", "r²SCAN+rVV10 relaxation, 5 runs (76 atoms, spin-polarised): from 33 s (16 k-points, 2 steps) to 4.1 min (64 k-points, 2 steps) on 16 vCPUs (Intel Xeon), summing to 12 min.", "r²SCAN+rVV10 single point with band energies, 2 runs (76 atoms, 64 k-points, spin-polarised): 2.3 min (bands at 75 k-points) and 2.9 min (bands at 88 k-points) on 16 vCPUs (Intel Xeon).", "Together these used 7.5 vCPU-hours."]}}